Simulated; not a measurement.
{"formula": "BiCu2O2(PO4)", "space_group": "Pnma", "property": "band gap and magnetic moments under pressure", "method": {"name": "r²SCAN, from cells of slightly less and more volume with the shape and atoms relaxed, at 0 K", "program": "dft", "known_error": "In our tests of r²SCAN on nine mostly stiff crystals without moments, the gap's dE/d ln V was on average 1.0 eV from the measured one and its dE/dP 7 meV per GPa, though a soft crystal's error per GPa can be many times that, and those tests say nothing of a magnet's slopes."}, "notes": ["The slopes leave out spin–orbit coupling, which can change them.", "The remaining notes are on the crystal's structure and ground state.", "r²SCAN binds monovalent Cu in oxides too weakly against divalent Cu and the metal, by about 0.1 eV for each Cu atom in our test against measurement. So it makes Cu₂O unstable against CuO and Cu, though the real one is stable.", "r²SCAN can choose the wrong magnetic order, or give one to a crystal that really has none."], "caution": "Some of these results are doubtful; see the notes after them.", "structure": {"cell": {"a": 11.847, "b": 5.154, "c": 7.824}, "sites": [["Bi", "4c", 0.11, 0.25, 0.0255], ["Cu", "4c", 0.4131, 0.25, 0.1846], ["Cu", "4c", 0.4319, 0.25, 0.8186], ["P", "4c", 0.1976, 0.25, 0.4609], ["O", "4c", 0.2322, 0.25, 0.2724], ["O", "4c", 0.3007, 0.25, 0.5759], ["O", "8d", 0.0055, 0.5039, 0.8226], ["O", "8d", 0.1242, 0.0022, 0.4932]], "relaxed_in": "r²SCAN", "starting_structure": "a measured one from the Crystallography Open Database"}, "values": {"gap_slope_with_pressure_meV_per_GPa": 5.3, "gap_slope_with_log_volume_eV": -0.56, "least_direct_gap_slope_with_log_volume_eV": -0.49, "log_moment_slope_with_log_volume": 0.0, "hydrostatic_bulk_modulus_GPa": 105}, "ground_state": {"method": "r²SCAN", "program": "dft", "energy_above_hull_meV_per_atom": 30, "band_gap_eV": 1.33, "band_gap_with_spin_orbit_eV": 1.31, "magnetic_order": "antiferromagnetic"}, "notes_on_the_results": {"notes": ["With 2% less and more volume (steps of 0.02 in ln V), and the shape and atoms relaxed, in the same magnetic order, the pressure changes by +2.23 and −1.95 GPa, which is a bulk modulus of 105 GPa. Each 1% of volume changes a by 0.51%, b by 0.15% and c by 0.34%.", "The r²SCAN gap changes by +11 meV when squeezed and by −11 meV when stretched, so dE/d ln V is −0.56 eV and dE/dP is 5.3 meV per GPa.", "The least direct gap changes by +10 meV when squeezed and by −9 meV when stretched, so its dE/d ln V is −0.49 eV and its dE/dP is 4.7 meV per GPa.", "The integral of the spin density's size, which is 0.19 μB per atom, changes by −0.01% when squeezed and by 0.00% when stretched, so d ln m/d ln V is 0.00.", "A slope of under 1 eV in the volume is within the method's error, so even its sign is unsure.", "The remaining notes are on the crystal's structure and ground state.", "In its magnetic order, a distortion shifts atoms by up to 0.02 Å, which is averaged out in the structure that is given.", "Without a U, the gap in r²SCAN of a compound with moments on an open d shell can be several times too narrow."]}, "run_times": {"this_property": ["r²SCAN relaxation in a fixed cell, 7 runs (80 atoms, 48 k-points, spin-polarised): from 94 s (2 steps) to 5.1 min (7 steps) on 16 vCPUs (AMD EPYC), summing to 26 min.", "r²SCAN single point with band energies, 3 runs (80 atoms, 48 k-points, bands at 35 k-points, spin-polarised): 2.0 to 2.7 min each on 16 vCPUs (AMD EPYC), summing to 6.9 min.", "Together these used 8.8 vCPU-hours."]}}